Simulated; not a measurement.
{"formula": "Ra2SrReO6", "space_group": "R-3", "property": "electric field gradients and quadrupole couplings", "method": {"name": "r²SCAN", "program": "dft", "known_error": "In our tests on 74 crystals, none a known magnet or with a U, 83 quadrupole couplings lay typically 10% from the measured ones, but small ones can be far off, and in four salts with nearly degenerate d orbitals Fe's Mössbauer splittings were mostly 1.6 to 3 times too large."}, "notes": ["The gradients are for atoms at rest. Vzz is the tensor's principal value of largest size. A coupling is the size of eQVzz/h, for the isotope's tabulated quadrupole moment Q (Stone, IAEA, INDC(NDS)-0833, 2021). The gradients are calculated with harder PAW data than usual, which can change the gradients at elements other than Re by about a tenth.", "Spin–orbit coupling is left out, which can move the gradients at and beside Re. In our tests it moved some heavy elements' by next to nothing, and Bi's in Bi₂Se₃ by over half.", "The gradients are those of the magnetic state, whose order, uneven filling of the orbitals or slight distortion can give a site a gradient or an asymmetry that the structure's symmetry forbids. Where it makes a site's atoms differ, the largest is given. An NQR line leaves out the hyperfine field of that order, which would split it.", "The remaining notes are on the crystal's structure and ground state.", "Nearly all the compounds of Ra from which the hull is built are copies of like elements' compounds, so a missing competing phase is likelier than usual.", "The magnetic orders were compared without spin–orbit coupling, which is strong on Re, and can change which is lowest.", "r²SCAN can choose the wrong magnetic order, or give one to a crystal that really has none."], "caution": "The crystal's structure or ground state is in some doubt; see the notes after the results.", "structure": {"cell": {"a": 6.146, "c": 14.893}, "sites": [["Ra", "6c", 0, 0, 0.2505], ["Sr", "3a", 0, 0, 0], ["Re", "3b", 0, 0, 0.5], ["O", "18f", 0.0379, 0.4932, 0.2401]], "relaxed_in": "r²SCAN", "starting_structure": "a guess, made by putting other elements into another crystal's structure, with its cell estimated from like compounds, by learned potentials and a fit to DFT's volumes"}, "values": {"sites": {"Ra": {"Vzz_1e21_V_per_m2": -2.48, "asymmetry": 0.0}, "Sr": {"Vzz_1e21_V_per_m2": 0.32, "asymmetry": 0.0, "isotope": "87Sr", "quadrupole_coupling_size_MHz": 2.35, "highest_NQR_line_MHz": 0.392}, "Re": {"Vzz_1e21_V_per_m2": -20.9, "asymmetry": 0.0, "Vzz_axis": "along c", "isotope": "187Re", "quadrupole_coupling_size_MHz": 981, "highest_NQR_line_MHz": 294}, "O": {"Vzz_1e21_V_per_m2": -1.45, "asymmetry": 0.79, "isotope": "17O", "quadrupole_coupling_size_MHz": 0.897, "highest_NQR_line_MHz": 0.246}}}, "ground_state": {"method": "r²SCAN", "program": "dft", "energy_above_hull_meV_per_atom": 0, "magnetic_order": "ferromagnetic", "kind_of_order_is_decided_in_this_method": false}, "notes_on_the_results": {"notes": ["By Löwdin's projections, Re's d orbitals hold 4.62 electrons, and dxy + dx²−y² − (dxz + dyz)/2 − dz² is −0.31, with z along the axis of Vzz. These counts move charge from anions to cations, so they compare only between sites with like neighbours, and to about 0.03 electron. A positive imbalance makes Vzz more positive, but uneven p orbitals, which aren't counted, often outweigh it.", "The remaining notes are on the crystal's structure and ground state.", "The magnetic order is undecided, since the lowest states are too close to rank with confidence.", "The Re ions lie on a symmetry axis and, by a rough count from the net moment, may have their d level partly filled, and no run started from a Jahn–Teller distortion that alternates from ion to ion. So r²SCAN could have missed a gap that needs such a distortion, or an order of the orbitals or charges.", "Without a U, the gap in r²SCAN of a compound with moments on an open d shell can be several times too narrow."]}, "run_times": {"this_property": ["r²SCAN single point with electric field gradients, 2 runs (10 atoms, spin-polarised, 800 eV cutoff): 3.0 min (11×11×11 k-mesh) and 4.2 min (14×14×14 k-mesh) on 16 vCPUs (Intel Xeon).", "r²SCAN single point (10 atoms, 8×8×8 k-mesh, spin-polarised): 30 s on 16 vCPUs (Intel Xeon).", "Together these used 2.0 vCPU-hours."]}}